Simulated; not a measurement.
{"formula": "BaPd6Ga12", "space_group": "R-3m", "property": "optical response and colour of a metal", "method": {"name": "r²SCAN", "program": "dft", "known_error": "In our tests on 21 metals, its reflectance near 633 nm missed the measured one by 4 percentage points in the median, but by 19 to 28 in copper, TiN and AuAl₂, and in an earlier test by 38 in VN."}, "notes": ["The spectrum is that of independent particles, without local fields or spin–orbit coupling. The free electrons' damping isn't calculated, but taken as 0.1 eV. The transitions between bands are smeared by 0.1 eV, and their lifetimes, which would smooth peaks and dips, are left out.", "A reflectance is a flat surface's at normal incidence, and the colour is that of its mirror reflection in daylight. They and ε are means over polarisations. The film is free-standing and has that mean ε, and the sunlight is AM1.5G. The sphere is far smaller than the wavelength, and a value for a range is a mean over photon energy. The dip is the lowest clear local minimum from 390 to 750 nm, and its place is only rough.", "The lowest plasmon is taken as the first energy at which ε₁ rises through zero with an ε₂ under 2, or under 5 if that zero is sharp. The strongest peak of energy loss can lie far higher. Over 8 eV ε₁ often grazes zero, so the plasmon can be many eV wide, and another zero could have counted. Its energy hasn't been tested against measurement."], "values": {"unscreened_plasma_energy_of_free_electrons_eV": 2.78, "least_unscreened_plasma_energy_over_polarisations_eV": 2.68, "polarisation_of_plasmon_and_onset": "none, as they are those of the mean ε", "lowest_plasmon_eV": 13.37, "interband_onset_eV": null, "reflectance_percent": {"450 nm": 66, "550 nm": 61, "633 nm": 63, "650 nm": 64}, "permittivity_at_633_nm": {"ε1": -7.6, "ε2": 26}, "dip_in_reflectance": {"wavelength_nm": 570, "reflectance_percent": 60}, "interband_ε2": {"0.5 eV": 95, "0.75 eV": 65, "1 eV": 51, "1.25 eV": 40, "1.5 eV": 38, "2 eV": 25, "3 eV": 12, "5 eV": 6.6}, "plasmonic_quality_−ε1/ε2_at_633_nm": 0.29, "colour_CIELAB": {"L*": 83, "a*": 1, "b*": -3, "C*": 3}, "sunlight_absorbed_by_an_opaque_piece_percent": 35, "daylight_through_a_10_nm_film_percent": 17, "width_of_hyperbolic_range_eV": 0.0, "absorption_of_a_small_sphere_in_water_um2_per_um3": {"400 to 700 nm": 12, "700 to 1350 nm": 3.7}, "mean_interband_ε2_from_800_to_2500_nm": 54}, "structure": {"cell": {"a": 11.31, "c": 9.015}, "sites": [["Ba", "3a", 0, 0, 0], ["Pd", "18h", 0.1422, 0.8578, 0.5716], ["Ga", "18g", 0.3885, 0, 0.5], ["Ga", "18h", 0.0858, 0.9142, 0.3203]], "relaxed_in": "r²SCAN", "starting_structure": "a calculated one from the Alexandria database"}, "ground_state": {"method": "r²SCAN", "program": "dft", "energy_above_hull_meV_per_atom": 42, "magnetic_order": "none"}, "notes_on_the_results": {"notes": ["The free electrons' plasma energy is 2.78 eV (2.7 across c and 3.0 along c). With the transitions between bands, the lowest plasmon lies at 13.37 eV, where the mean ε₁ rises through zero and ε₂, with the free electrons' part, is 1.0.", "The mean ε₂ of the transitions between bands is already over 1 at 0.3 eV, the lowest energy that is looked at, so no onset is given. A clear window, in which it stays under 1 just above the plasmon, is looked for only where the plasmon lies under 5 eV.", "At 633 nm, depending on the polarisation, it reflects 66% across c and 57% along c, a contrast of 9 points.", "The absorption of a small sphere of it in water has no strong, clear peak between 0.5 and 5 eV, but rises to 82 μm² per μm³ by 5 eV. The sphere's plasmon needs ε₁ near −3.5 and a small ε₂.", "From 0.31 eV to 0.55 eV, ε₁ is negative for one polarisation and positive for another, and that is the widest of several such stretches. But to count as hyperbolic it has to be larger in size than ε₂ in both, and no such range is 0.05 eV wide. Within that stretch it comes nearest at 0.37 eV, where ε is 2.3 + 139i across c and −44 + 128i along c."]}, "run_times": {"this_property": ["r²SCAN single point with independent-particle optics (19 atoms, 176 k-points, 271 bands, k·p interpolation between the k-points): 6.6 min on 4 vCPUs (Intel Xeon)."]}}